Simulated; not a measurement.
{"material": "PdBi₂ on AlN(0001)", "family": "contacts to nitride semiconductors", "design": {"semiconductor": "AlN", "face": "(0001)", "contact": "PdBi2"}, "name": "PdBi₂ on AlN(0001)", "semiconductor": "AlN", "semiconductor_face": "(0001)", "contact": "PdBi2", "contact_structure": "relaxed from COD 9012855", "contact_space_group": "C2/m", "spin": "none, so any magnetic order is left out", "terminating_element": null, "segregated_element": null, "method": "Periodic cells of alternating semiconductor and contact, each with two interfaces and its own orientation of the contact, which takes the strain. The learned potential PET-MAD chose each cell's endings and arrangement. Our DFT code then relaxed all but the semiconductor's middle in r²SCAN (PAW, 480 eV). A barrier joins r²SCAN's Fermi level to the bulk's HSE06 band edges through the electrostatic potential in that middle, with spin–orbit coupling in the valence edge. It is the named face's, and the interface energy is the mean of that face's and the opposite one's. The interface energy is against the bulk semiconductor and the strained contact, whose strain energy is the learned potential's, at the chemical potentials given, which are in the middle of any range that is left free, and against the pure element for any added atoms. That with no reservoir has each cell at the potentials that favour it least, of those that the two crystals allow. A relaxation has settled once its forces are under 0.12 eV/Å and the next step promises under 0.03 eV, or once they are under 0.35 eV/Å and two steps have gained under 0.03 eV.", "check_against_measurements": {"summary": "This method failed its comparison with measurements on such contacts. Against published electron barriers of 13 contacts on GaN and AlN, it was 1.16 eV off (root mean square), though studies of n-type and p-type layers differ by more than that among themselves. Within one study, the difference between two contacts was 1.00 eV off, which is worse than the 0.42 eV of predicting none. AlGaN₂, BN, most compounds and interface energies are unchecked. That comparison came before the search was made to favour stoichiometric faces, and a rerun of most of its cases was still worse than predicting none. The calculated gaps of GaN and AlN are 3.15 and 5.61 eV, against a measured 3.43 (Liu et al., MRS Proceedings) and 6.02 (Physical Review B 82, 075208, 2010). So these values are this method's, and aren't known to be a real contact's.", "properties": {}}, "notes": ["on this polar face the barrier is rough, as the potential's slope in the semiconductor's middle is followed in a straight line to the face", "every interface is clean and at 0 K; the search lets the outer 3 to 4 Å of each crystal mix, which for a reactive metal can take up most or all of the contact, as that may be only 11 Å thick", "the search is short and can miss the lowest arrangement, and the barriers have no image lowering or band bending", "the k-mesh is shifted to leave out the zone's centre, so states at a band's very edge aren't sampled; a negative barrier means that the Fermi level lies in the band, and its size is rough", "VASP supplied the band edges' small steps from the k-mesh to the true extrema, and the spin–orbit shift", "in choosing the cells, any more or less N than a stoichiometric face has was priced at whichever end of the semiconductor's range of chemical potentials favours it least", "the search could add or remove outer atoms, so the element that meets the contact needn't be the one that usually ends this face"], "electron_barrier_eV": 2.35, "hole_barrier_eV": 3.26, "hse06_band_gap_eV": 5.61, "interface_energy_J_per_m2": 1.95, "interface_energy_with_no_reservoir_J_per_m2": 2.08, "values_are": "means over the cells", "cells_without_a_result": 0, "barrier_standard_error_eV": 0.14, "barrier_standard_error_is": "from the 0.27 eV by which such a contact's cells usually scatter", "chemical_potentials_against_the_elements_eV": {"Al": -1.63, "N": -1.63, "Pd": -0.3, "Bi": -0.15}, "cells": [{"contact_face": "(110)", "contact_strains_percent": [5.6, -5.9], "area_angstrom2": 75.2, "formula": "Al81Bi22N81Pd15", "electron_barrier_eV": 2.35, "hole_barrier_eV": 3.26, "interface_energy_J_per_m2": 1.9, "rough_electron_barrier_at_the_opposite_face_eV": 3.44, "k_mesh": [6, 2, 1], "largest_force_eV_per_angstrom": 0.097, "relaxation_settled": true, "thickest_mixed_layer_angstrom": 0.0, "contact_atoms": 37, "contact_atoms_over_3.6_angstrom_from_the_semiconductors": 19, "structure_from_the_learned_potential": {"lattice_angstrom": [[0.0, 5.38, 0.0], [-13.977, -2.69, 0.0], [6.795, 0.26, 35.228]], "species": ["Bi", "Bi", "Pd", "Bi", "Pd", "Bi", "Bi", "Bi", "Bi", "Pd", "Pd", "Pd", "N", "N", "N", "N", "N", "N", "N", "N", "N", "Al", "Al", "Al", "Al", "Al", "Al", "Al", "Al", "Al", "N", "N", "N", "N", "N", "N", "N", "N", "N", "Al", "Al", "Al", "Al", "Al", "Al", "Al", "Al", "Al", "N", "N", "N", "N", "N", "N", "N", "N", "N", "Al", "Al", "Al", "Al", "Al", "Al", "Al", "Al", "Al", "N", "N", "N", "N", "N", "N", "N", "N", "N", "Al", "Al", "Al", "Al", "Al", "Al", "Al", "Al", "Al", "N", "N", "N", "N", "N", "N", "N", "N", "N", "Al", "Al", "Al", "Al", "Al", "Al", "Al", "Al", "Al", "N", "N", "N", "N", "N", "N", "N", "N", "N", "Al", "Al", "Al", "Al", "Al", "Al", "Al", "Al", "Al", "N", "N", "N", "N", "N", "N", "N", "N", "N", "Al", "Al", "Al", "Al", "Al", "Al", "Al", "Al", "Al", "N", "N", "N", "N", "N", "N", "N", "N", "N", "Al", "Al", "Al", "Al", "Al", "Al", "Al", "Al", "Al", "N", "N", "N", "N", "N", "N", "N", "N", "N", "Al", "Al", "Al", "Al", "Al", "Al", "Al", "Al", "Al", "Pd", "Pd", "Pd", "Pd", "Bi", "Bi", "Bi", "Bi", "Bi", "Pd", "Pd", "Bi", "Bi", "Bi", "Bi", "Pd", "Pd", "Bi", "Bi", "Bi", "Bi", "Pd", "Pd", "Bi", "Bi"], "cartesian_positions_angstrom": [[-7.575, 3.307, -14.928], [-0.382, 4.115, -14.988], [-1.097, 1.388, -14.829], [-10.555, 2.538, -12.502], [-9.481, -0.132, -12.478], [-4.625, 2.748, -12.516], [-6.663, 0.182, -12.45], [-12.69, -0.163, -12.468], [-2.71, 0.078, -12.488], [-7.74, 2.812, -12.302], [-13.941, 2.627, -12.424], [-1.51, 2.724, -12.415], [-9.327, -0.016, -10.247], [-6.236, 0.021, -10.229], [-10.854, 2.658, -10.243], [-7.763, 2.686, -10.161], [-4.658, 2.704, -10.252], [-12.439, -0.03, -10.22], [-13.962, 2.68, -10.225], [-3.091, 0.016, -10.215], [-1.562, 2.695, -10.218], [-10.856, -0.913, -9.686], [-9.297, 1.757, -9.658], [-7.801, -0.909, -9.651], [-12.431, 1.784, -9.684], [-4.66, -0.872, -9.682], [-6.225, 1.816, -9.64], [-0.034, 1.768, -9.663], [-3.086, 1.813, -9.659], [-1.523, 4.469, -9.666], [-10.873, -0.909, -7.777], [-9.318, 1.783, -7.753], [-4.662, -0.892, -7.785], [-7.764, -0.89, -7.749], [-12.418, 1.784, -7.776], [-6.199, 1.796, -7.752], [-13.981, -0.902, -7.757], [-3.114, 1.8, -7.762], [-1.554, 4.484, -7.757], [-10.87, 2.681, -7.175], [-7.767, 2.69, -7.174], [-9.325, -0.006, -7.168], [-12.424, -0.008, -7.181], [-6.213, 0.002, -7.165], [-13.972, 2.684, -7.177], [-1.552, 2.691, -7.172], [-3.104, 0.004, -7.177], [-4.656, 2.698, -7.163], [-12.424, -0.003, -5.277], [-9.321, -0.004, -5.269], [-10.873, 2.688, -5.274], [-6.209, -0.0, -5.269], [-7.764, 2.687, -5.272], [-3.108, 0.001, -5.277], [-4.657, 2.694, -5.269], [0.002, -0.004, -5.274], [-1.554, 2.688, -5.271], [0.0, 1.79, -4.684], [-10.874, -0.9, -4.681], [-12.423, 1.789, -4.682], [-7.766, -0.898, -4.683], [-9.319, 1.791, -4.683], [-4.657, 4.485, -4.677], [-6.212, 1.794, -4.681], [-1.553, 4.482, -4.684], [-3.105, 1.793, -4.681], [0.0, 1.793, -2.781], [-10.871, -0.897, -2.781], [-12.424, 1.793, -2.781], [-7.765, -0.897, -2.781], [-9.318, 1.793, -2.781], [-4.659, 4.483, -2.781], [-6.212, 1.793, -2.781], [-1.553, 4.483, -2.781], [-3.106, 1.793, -2.781], [-12.424, 0.0, -2.193], [-9.318, 0.0, -2.193], [-10.871, 2.69, -2.193], [-6.212, 0.0, -2.193], [-7.765, 2.69, -2.193], [-3.106, 0.0, -2.193], [-4.659, 2.69, -2.193], [0.0, 0.0, -2.193], [-1.553, 2.69, -2.193], [-12.424, 0.0, -0.294], [-9.318, 0.0, -0.294], [-10.871, 2.69, -0.294], [-6.212, 0.0, -0.294], [-7.765, 2.69, -0.294], [-3.106, 0.0, -0.294], [-4.659, 2.69, -0.294], [0.0, 0.0, -0.294], [-1.553, 2.69, -0.294], [0.0, 1.793, 0.294], [-10.871, -0.897, 0.294], [-12.424, 1.793, 0.294], [-7.765, -0.897, 0.294], [-9.318, 1.793, 0.294], [-4.659, 4.483, 0.294], [-6.212, 1.793, 0.294], [-1.553, 4.483, 0.294], [-3.106, 1.793, 0.294], [0.0, 1.793, 2.193], [-10.871, -0.897, 2.193], [-12.424, 1.793, 2.193], [-7.765, -0.897, 2.193], [-9.318, 1.793, 2.193], [-4.659, 4.483, 2.193], [-6.212, 1.793, 2.193], [-1.553, 4.483, 2.193], [-3.106, 1.793, 2.193], [-12.424, 0.0, 2.781], [-9.318, 0.0, 2.781], [-10.871, 2.69, 2.781], [-6.212, 0.0, 2.781], [-7.765, 2.69, 2.781], [-3.106, 0.0, 2.781], [-4.659, 2.69, 2.781], [0.0, 0.0, 2.781], [-1.553, 2.69, 2.781], [-12.428, 0.002, 4.691], [-9.317, 0.003, 4.693], [-10.87, 2.689, 4.689], [-6.213, 0.001, 4.695], [-7.765, 2.691, 4.689], [-3.102, -0.0, 4.688], [-4.662, 2.689, 4.69], [-0.002, -0.0, 4.69], [-1.551, 2.688, 4.688], [-0.002, 1.79, 5.268], [-10.874, -0.895, 5.254], [-12.426, 1.798, 5.263], [-7.766, -0.899, 5.265], [-9.316, 1.797, 5.266], [-4.655, 4.484, 5.257], [-6.216, 1.796, 5.268], [-1.551, 4.478, 5.267], [-3.105, 1.794, 5.259], [-10.878, -0.89, 7.159], [-4.65, -0.892, 7.164], [-3.104, 1.796, 7.169], [-7.766, -0.903, 7.187], [-12.423, 1.804, 7.178], [-9.315, 1.801, 7.189], [-6.218, 1.8, 7.191], [-1.551, 4.471, 7.186], [-0.002, 1.784, 7.19], [-6.203, -0.004, 7.72], [-9.328, -0.0, 7.722], [-4.652, 2.698, 7.734], [-10.871, 2.706, 7.74], [-3.099, 0.008, 7.735], [-12.425, 0.011, 7.727], [-7.769, 2.691, 7.774], [-0.005, 5.368, 7.757], [-1.556, 2.677, 7.754], [-6.199, -0.014, 9.635], [-9.338, -0.012, 9.634], [-4.658, 2.709, 9.651], [-10.859, 2.741, 9.668], [-3.083, 0.024, 9.652], [-12.433, 0.032, 9.642], [-0.032, 5.344, 9.708], [-1.546, 2.645, 9.699], [-7.771, 2.694, 9.758], [-7.768, -0.852, 10.212], [-6.18, 1.762, 10.23], [-4.621, -0.872, 10.26], [-9.354, 1.76, 10.278], [-13.939, -0.921, 10.235], [-10.909, -0.842, 10.266], [-1.599, 4.434, 10.266], [-12.397, 1.821, 10.292], [-3.14, 1.804, 10.319], [-4.698, 0.537, 12.454], [-10.786, 1.21, 12.416], [-12.83, -2.029, 12.428], [-2.846, 3.538, 12.495], [-5.729, 3.16, 12.924], [-7.881, 0.559, 12.862], [-13.822, 0.63, 12.965], [-10.28, -1.445, 13.43], [-2.151, 0.858, 13.448], [-11.862, 0.583, 14.97], [-4.131, 2.237, 15.01], [-12.918, -2.198, 15.522], [-5.038, -0.394, 15.542], [-2.07, 3.457, 16.329], [-9.406, 1.525, 16.022], [-2.912, 0.612, 17.063], [-10.43, -1.274, 16.534], [-5.326, 2.116, 17.702], [-12.369, 0.6, 17.694], [-7.78, -0.946, 17.605], [-0.607, 0.915, 18.553], [-9.784, 0.722, 18.736], [-2.948, 2.648, 18.941], [-10.649, -2.083, 19.236], [-3.561, -0.152, 19.927]]}, "structure_relaxed_in_r2scan": {"lattice_angstrom": [[0.0, 5.38, 0.0], [-13.977, -2.69, 0.0], [6.754, 0.261, 35.257]], "species": ["Bi", "Bi", "Pd", "Bi", "Pd", "Bi", "Bi", "Bi", "Bi", "Pd", "Pd", "Pd", "N", "N", "N", "N", "N", "N", "N", "N", "N", "Al", "Al", "Al", "Al", "Al", "Al", "Al", "Al", "Al", "N", "N", "N", "N", "N", "N", "N", "N", "N", "Al", "Al", "Al", "Al", "Al", "Al", "Al", "Al", "Al", "N", "N", "N", "N", "N", "N", "N", "N", "N", "Al", "Al", "Al", "Al", "Al", "Al", "Al", "Al", "Al", "N", "N", "N", "N", "N", "N", "N", "N", "N", "Al", "Al", "Al", "Al", "Al", "Al", "Al", "Al", "Al", "N", "N", "N", "N", "N", "N", "N", "N", "N", "Al", "Al", "Al", "Al", "Al", "Al", "Al", "Al", "Al", "N", "N", "N", "N", "N", "N", "N", "N", "N", "Al", "Al", "Al", "Al", "Al", "Al", "Al", "Al", "Al", "N", "N", "N", "N", "N", "N", "N", "N", "N", "Al", "Al", "Al", "Al", "Al", "Al", "Al", "Al", "Al", "N", "N", "N", "N", "N", "N", "N", "N", "N", "Al", "Al", "Al", "Al", "Al", "Al", "Al", "Al", "Al", "N", "N", "N", "N", "N", "N", "N", "N", "N", "Al", "Al", "Al", "Al", "Al", "Al", "Al", "Al", "Al", "Pd", "Pd", "Pd", "Pd", "Bi", "Bi", "Bi", "Bi", "Bi", "Pd", "Pd", "Bi", "Bi", "Bi", "Bi", "Pd", "Pd", "Bi", "Bi", "Bi", "Bi", "Pd", "Pd", "Bi", "Bi"], "cartesian_positions_angstrom": [[-7.67, 3.216, -14.936], [-0.329, 4.132, -14.955], [-1.087, 1.401, -14.82], [-10.56, 2.556, -12.472], [-9.54, -0.121, -12.444], [-4.617, 2.75, -12.517], [-6.69, 0.134, -12.458], [-12.687, -0.147, -12.427], [-2.694, 0.105, -12.495], [-7.765, 2.777, -12.306], [-13.892, 2.625, -12.415], [-1.507, 2.745, -12.395], [-9.335, -0.01, -10.204], [-6.244, 0.021, -10.239], [-10.852, 2.662, -10.221], [-7.769, 2.691, -10.143], [-4.657, 2.705, -10.26], [-12.442, -0.026, -10.191], [-13.957, 2.686, -10.197], [-3.085, 0.022, -10.228], [-1.552, 2.698, -10.191], [-10.858, -0.909, -9.665], [-9.298, 1.761, -9.643], [-7.808, -0.906, -9.646], [-12.43, 1.79, -9.665], [-4.659, -0.866, -9.695], [-6.229, 1.818, -9.651], [-0.032, 1.77, -9.646], [-3.082, 1.819, -9.662], [-1.519, 4.475, -9.665], [-10.876, -0.911, -7.754], [-9.319, 1.787, -7.734], [-4.662, -0.89, -7.79], [-7.762, -0.888, -7.74], [-12.418, 1.784, -7.755], [-6.197, 1.796, -7.754], [-13.981, -0.899, -7.738], [-3.115, 1.802, -7.76], [-1.556, 4.489, -7.75], [-10.871, 2.681, -7.162], [-7.765, 2.691, -7.176], [-9.324, -0.005, -7.166], [-12.424, -0.008, -7.169], [-6.211, 0.004, -7.168], [-13.973, 2.686, -7.172], [-1.554, 2.694, -7.173], [-3.106, 0.006, -7.179], [-4.657, 2.7, -7.168], [-12.424, -0.002, -5.265], [-9.319, -0.004, -5.263], [-10.872, 2.688, -5.261], [-6.208, 0.002, -5.268], [-7.762, 2.688, -5.269], [-3.11, 0.003, -5.274], [-4.658, 2.697, -5.27], [0.001, -0.003, -5.267], [-1.556, 2.69, -5.268], [-0.001, 1.792, -4.686], [-10.872, -0.899, -4.681], [-12.424, 1.791, -4.682], [-7.765, -0.898, -4.685], [-9.317, 1.791, -4.685], [-4.658, 4.487, -4.679], [-6.211, 1.796, -4.683], [-1.554, 4.484, -4.686], [-3.106, 1.795, -4.684], [0.0, 1.793, -2.781], [-10.871, -0.897, -2.781], [-12.424, 1.793, -2.781], [-7.765, -0.897, -2.781], [-9.318, 1.793, -2.781], [-4.659, 4.483, -2.781], [-6.212, 1.793, -2.781], [-1.553, 4.483, -2.781], [-3.106, 1.793, -2.781], [-12.424, 0.0, -2.193], [-9.318, 0.0, -2.193], [-10.871, 2.69, -2.193], [-6.212, 0.0, -2.193], [-7.765, 2.69, -2.193], [-3.106, 0.0, -2.193], [-4.659, 2.69, -2.193], [0.0, 0.0, -2.193], [-1.553, 2.69, -2.193], [-12.424, 0.0, -0.294], [-9.318, 0.0, -0.294], [-10.871, 2.69, -0.294], [-6.212, 0.0, -0.294], [-7.765, 2.69, -0.294], [-3.106, 0.0, -0.294], [-4.659, 2.69, -0.294], [0.0, 0.0, -0.294], [-1.553, 2.69, -0.294], [0.0, 1.793, 0.294], [-10.871, -0.897, 0.294], [-12.424, 1.793, 0.294], [-7.765, -0.897, 0.294], [-9.318, 1.793, 0.294], [-4.659, 4.483, 0.294], [-6.212, 1.793, 0.294], [-1.553, 4.483, 0.294], [-3.106, 1.793, 0.294], [0.0, 1.793, 2.193], [-10.871, -0.897, 2.193], [-12.424, 1.793, 2.193], [-7.765, -0.897, 2.193], [-9.318, 1.793, 2.193], [-4.659, 4.483, 2.193], [-6.212, 1.793, 2.193], [-1.553, 4.483, 2.193], [-3.106, 1.793, 2.193], [-12.424, 0.0, 2.781], [-9.318, 0.0, 2.781], [-10.871, 2.69, 2.781], [-6.212, 0.0, 2.781], [-7.765, 2.69, 2.781], [-3.106, 0.0, 2.781], [-4.659, 2.69, 2.781], [0.0, 0.0, 2.781], [-1.553, 2.69, 2.781], [-12.422, 0.003, 4.685], [-9.31, 0.002, 4.691], [-10.864, 2.69, 4.685], [-6.209, 0.005, 4.692], [-7.759, 2.692, 4.687], [-3.1, 0.002, 4.683], [-4.658, 2.691, 4.687], [0.003, 0.001, 4.684], [-1.548, 2.691, 4.684], [0.003, 1.792, 5.264], [-10.868, -0.895, 5.256], [-12.42, 1.798, 5.263], [-7.757, -0.899, 5.273], [-9.309, 1.799, 5.269], [-4.652, 4.486, 5.263], [-6.21, 1.798, 5.278], [-1.548, 4.483, 5.266], [-3.101, 1.796, 5.261], [-10.869, -0.892, 7.155], [-4.644, -0.889, 7.163], [-3.095, 1.802, 7.16], [-7.753, -0.902, 7.187], [-12.416, 1.805, 7.169], [-9.305, 1.802, 7.18], [-6.208, 1.802, 7.196], [-1.546, 4.48, 7.173], [0.01, 1.788, 7.171], [-6.19, -0.001, 7.75], [-9.318, 0.001, 7.726], [-4.638, 2.702, 7.754], [-10.863, 2.7, 7.747], [-3.095, 0.015, 7.746], [-12.418, 0.012, 7.732], [-7.761, 2.691, 7.796], [0.002, 5.375, 7.761], [-1.54, 2.684, 7.75], [-6.183, -0.007, 9.655], [-9.33, -0.008, 9.618], [-4.629, 2.711, 9.654], [-10.855, 2.73, 9.66], [-3.085, 0.04, 9.642], [-12.415, 0.032, 9.631], [-0.021, 5.355, 9.684], [-1.51, 2.666, 9.661], [-7.765, 2.696, 9.76], [-7.76, -0.841, 10.221], [-6.155, 1.782, 10.256], [-4.598, -0.878, 10.314], [-9.348, 1.756, 10.308], [-13.925, -0.908, 10.253], [-10.891, -0.852, 10.226], [-1.596, 4.45, 10.257], [-12.401, 1.816, 10.305], [-3.082, 1.828, 10.307], [-4.857, 0.284, 12.586], [-10.841, 1.365, 12.455], [-12.99, -2.061, 12.448], [-2.906, 3.581, 12.466], [-5.822, 2.904, 12.974], [-8.057, 0.489, 12.849], [-13.77, 0.612, 12.965], [-10.49, -1.328, 13.445], [-2.22, 0.909, 13.214], [-11.91, 0.645, 15.076], [-4.113, 2.102, 14.967], [-12.912, -2.148, 15.662], [-4.993, -0.524, 15.486], [-2.161, 3.372, 16.428], [-9.432, 1.613, 16.072], [-3.078, 0.543, 17.194], [-10.389, -1.188, 16.609], [-5.475, 2.035, 17.611], [-12.369, 0.578, 17.823], [-7.691, -0.812, 17.617], [-0.713, 0.818, 18.566], [-9.74, 0.774, 18.777], [-3.15, 2.609, 18.996], [-10.644, -2.052, 19.238], [-3.637, -0.194, 20.032]]}}, {"contact_face": "(100)", "contact_strains_percent": [-3.8, -5.9], "area_angstrom2": 66.8, "formula": "Al72Bi25N72Pd17", "electron_barrier_eV": 2.42, "hole_barrier_eV": 3.19, "interface_energy_J_per_m2": 1.79, "rough_electron_barrier_at_the_opposite_face_eV": 3.52, "k_mesh": [6, 2, 1], "largest_force_eV_per_angstrom": 0.09, "relaxation_settled": true, "thickest_mixed_layer_angstrom": 0.0, "contact_atoms": 42, "contact_atoms_over_3.6_angstrom_from_the_semiconductors": 24, "structure_from_the_learned_potential": {"lattice_angstrom": [[0.0, 5.38, 0.0], [-12.424, 0.0, 0.0], [4.097, 0.078, 38.118]], "species": ["Bi", "Bi", "Bi", "Pd", "Pd", "Bi", "Bi", "Bi", "Bi", "Pd", "Pd", "N", "N", "N", "N", "N", "N", "N", "N", "Al", "Al", "Al", "Al", "Al", "Al", "Al", "Al", "N", "N", "N", "N", "N", "N", "N", "N", "Al", "Al", "Al", "Al", "Al", "Al", "Al", "Al", "N", "N", "N", "N", "N", "N", "N", "N", "Al", "Al", "Al", "Al", "Al", "Al", "Al", "Al", "N", "N", "N", "N", "N", "N", "N", "N", "Al", "Al", "Al", "Al", "Al", "Al", "Al", "Al", "N", "N", "N", "N", "N", "N", "N", "N", "Al", "Al", "Al", "Al", "Al", "Al", "Al", "Al", "N", "N", "N", "N", "N", "N", "N", "N", "Al", "Al", "Al", "Al", "Al", "Al", "Al", "Al", "N", "N", "N", "N", "N", "N", "N", "N", "Al", "Al", "Al", "Al", "Al", "Al", "Al", "Al", "N", "N", "N", "N", "N", "N", "N", "N", "Al", "Al", "Al", "Al", "Al", "Al", "Al", "Al", "N", "N", "N", "N", "N", "N", "N", "N", "Al", "Al", "Al", "Al", "Al", "Al", "Al", "Al", "Pd", "Pd", "Pd", "Pd", "Pd", "Pd", "Pd", "Bi", "Bi", "Bi", "Bi", "Bi", "Bi", "Bi", "Bi", "Bi", "Bi", "Bi", "Bi", "Pd", "Pd", "Pd", "Pd", "Pd", "Pd", "Bi", "Bi", "Bi", "Bi", "Bi", "Bi"], "cartesian_positions_angstrom": [[-10.408, 0.006, -14.752], [-5.128, 0.0, -14.765], [-1.56, 0.036, -14.693], [-3.292, 5.348, -12.503], [-12.236, 5.348, -12.504], [-1.553, 2.743, -12.461], [-7.765, 2.737, -12.489], [-4.664, 2.642, -12.448], [-10.866, 2.647, -12.444], [-6.281, -0.014, -12.332], [-9.247, -0.013, -12.327], [-3.113, 5.374, -10.262], [-12.418, 5.375, -10.262], [-1.554, 2.686, -10.222], [-7.766, 2.689, -10.232], [-4.662, 2.682, -10.209], [-10.87, 2.683, -10.206], [-6.225, 5.375, -10.179], [-9.306, 5.375, -10.175], [-1.554, 4.517, -9.703], [-4.657, 4.507, -9.68], [-10.875, 4.508, -9.677], [0.0, 1.754, -9.66], [-3.108, 1.753, -9.661], [-7.765, 4.496, -9.652], [-6.221, 1.766, -9.645], [-9.31, 1.767, -9.643], [-1.553, 4.484, -7.782], [-0.002, 1.791, -7.767], [-3.104, 1.791, -7.768], [-4.654, 4.48, -7.764], [-10.876, 4.48, -7.763], [-6.214, 1.797, -7.752], [-9.316, 1.797, -7.751], [-7.764, 4.473, -7.743], [-1.553, 2.695, -7.18], [-0.003, 5.374, -7.177], [-3.104, 5.374, -7.178], [-6.21, 5.374, -7.174], [-9.32, 5.374, -7.174], [-10.873, 2.692, -7.171], [-4.657, 2.692, -7.172], [-7.765, 2.69, -7.154], [-9.32, -0.002, -5.271], [-10.873, 2.688, -5.272], [-6.21, 5.378, -5.271], [-7.765, 2.687, -5.262], [-3.104, 5.379, -5.275], [-4.658, 2.688, -5.272], [-0.003, -0.001, -5.275], [-1.553, 2.69, -5.278], [-10.873, 4.482, -4.682], [-0.002, 1.792, -4.683], [-7.765, 4.484, -4.682], [-9.32, 1.79, -4.68], [-4.658, 4.482, -4.682], [-6.21, 1.79, -4.68], [-1.553, 4.482, -4.682], [-3.105, 1.792, -4.683], [-10.871, 4.483, -2.781], [0.0, 1.793, -2.781], [-7.765, 4.483, -2.781], [-9.318, 1.793, -2.781], [-4.659, 4.483, -2.781], [-6.212, 1.793, -2.781], [-1.553, 4.483, -2.781], [-3.106, 1.793, -2.781], [-9.318, 0.0, -2.193], [-10.871, 2.69, -2.193], [-6.212, 5.38, -2.193], [-7.765, 2.69, -2.193], [-3.106, 5.38, -2.193], [-4.659, 2.69, -2.193], [0.0, 0.0, -2.193], [-1.553, 2.69, -2.193], [-9.318, 0.0, -0.294], [-10.871, 2.69, -0.294], [-6.212, 5.38, -0.294], [-7.765, 2.69, -0.294], [-3.106, 5.38, -0.294], [-4.659, 2.69, -0.294], [0.0, 0.0, -0.294], [-1.553, 2.69, -0.294], [-10.871, 4.483, 0.294], [0.0, 1.793, 0.294], [-7.765, 4.483, 0.294], [-9.318, 1.793, 0.294], [-4.659, 4.483, 0.294], [-6.212, 1.793, 0.294], [-1.553, 4.483, 0.294], [-3.106, 1.793, 0.294], [-10.871, 4.483, 2.193], [0.0, 1.793, 2.193], [-7.765, 4.483, 2.193], [-9.318, 1.793, 2.193], [-4.659, 4.483, 2.193], [-6.212, 1.793, 2.193], [-1.553, 4.483, 2.193], [-3.106, 1.793, 2.193], [-9.318, 0.0, 2.781], [-10.871, 2.69, 2.781], [-6.212, 5.38, 2.781], [-7.765, 2.69, 2.781], [-3.106, 5.38, 2.781], [-4.659, 2.69, 2.781], [0.0, 0.0, 2.781], [-1.553, 2.69, 2.781], [-9.318, -0.0, 4.685], [-10.872, 2.69, 4.689], [-6.211, 5.379, 4.695], [-7.766, 2.69, 4.688], [-3.105, 5.381, 4.687], [-4.656, 2.691, 4.69], [-0.002, 0.003, 4.695], [-1.555, 2.691, 4.691], [-10.869, 4.484, 5.26], [-0.002, 1.8, 5.267], [-7.77, 4.483, 5.262], [-9.319, 1.791, 5.261], [-4.652, 4.484, 5.266], [-6.21, 1.797, 5.259], [-1.557, 4.484, 5.264], [-3.105, 1.791, 5.269], [-6.21, 1.801, 7.169], [-10.869, 4.485, 7.172], [-1.556, 4.484, 7.179], [-9.318, 1.788, 7.173], [-12.425, 1.807, 7.186], [-7.774, 4.482, 7.176], [-4.646, 4.486, 7.185], [-3.105, 1.788, 7.187], [0.0, 0.005, 7.713], [-6.213, 0.003, 7.709], [-7.768, 2.686, 7.734], [-10.859, 2.695, 7.743], [-1.564, 2.698, 7.756], [-4.655, 2.689, 7.745], [-9.325, 0.002, 7.755], [-3.095, 5.382, 7.77], [-0.003, 0.012, 9.629], [-6.213, 5.374, 9.616], [-7.774, 2.677, 9.662], [-10.845, 2.696, 9.674], [-1.578, 2.704, 9.694], [-4.656, 2.702, 9.674], [-9.34, 5.364, 9.695], [-3.085, 5.367, 9.729], [-0.003, 1.816, 10.204], [-7.762, 4.483, 10.217], [-4.675, 4.502, 10.21], [-10.9, 4.479, 10.273], [-6.218, 1.772, 10.256], [-1.51, 4.487, 10.302], [-3.127, 1.785, 10.343], [-9.308, 1.773, 10.33], [-12.234, 0.307, 12.252], [-7.528, 2.929, 12.361], [-12.172, 3.055, 12.415], [-4.924, 1.562, 12.426], [-7.537, 0.279, 12.468], [-2.222, 1.659, 12.804], [-9.898, 1.617, 12.812], [-5.23, 4.282, 13.201], [-1.964, 4.344, 13.512], [-9.796, 4.315, 13.561], [-12.237, 1.525, 14.799], [-7.26, 1.698, 14.915], [-3.923, 1.621, 15.206], [-3.697, 4.28, 16.981], [-7.606, 4.308, 16.794], [-12.095, 4.209, 16.776], [-5.703, 1.637, 18.138], [-9.834, 1.729, 17.589], [-1.645, 1.652, 17.958], [-5.698, 4.388, 18.974], [-9.852, 4.466, 18.476], [-1.636, 4.419, 18.896], [-3.623, 2.611, 19.787], [-7.911, 2.704, 19.542], [-11.864, 2.7, 19.427], [-3.64, -0.014, 20.736], [-7.96, 0.058, 20.345], [-11.812, 0.067, 20.253], [-5.861, 2.827, 21.584], [-9.928, 2.805, 21.524], [-1.4, 2.815, 21.543]]}, "structure_relaxed_in_r2scan": {"lattice_angstrom": [[0.0, 5.38, 0.0], [-12.424, 0.0, 0.0], [4.111, 0.119, 38.148]], "species": ["Bi", "Bi", "Bi", "Pd", "Pd", "Bi", "Bi", "Bi", "Bi", "Pd", "Pd", "N", "N", "N", "N", "N", "N", "N", "N", "Al", "Al", "Al", "Al", "Al", "Al", "Al", "Al", "N", "N", "N", "N", "N", "N", "N", "N", "Al", "Al", "Al", "Al", "Al", "Al", "Al", "Al", "N", "N", "N", "N", "N", "N", "N", "N", "Al", "Al", "Al", "Al", "Al", "Al", "Al", "Al", "N", "N", "N", "N", "N", "N", "N", "N", "Al", "Al", "Al", "Al", "Al", "Al", "Al", "Al", "N", "N", "N", "N", "N", "N", "N", "N", "Al", "Al", "Al", "Al", "Al", "Al", "Al", "Al", "N", "N", "N", "N", "N", "N", "N", "N", "Al", "Al", "Al", "Al", "Al", "Al", "Al", "Al", "N", "N", "N", "N", "N", "N", "N", "N", "Al", "Al", "Al", "Al", "Al", "Al", "Al", "Al", "N", "N", "N", "N", "N", "N", "N", "N", "Al", "Al", "Al", "Al", "Al", "Al", "Al", "Al", "N", "N", "N", "N", "N", "N", "N", "N", "Al", "Al", "Al", "Al", "Al", "Al", "Al", "Al", "Pd", "Pd", "Pd", "Pd", "Pd", "Pd", "Pd", "Bi", "Bi", "Bi", "Bi", "Bi", "Bi", "Bi", "Bi", "Bi", "Bi", "Bi", "Bi", "Pd", "Pd", "Pd", "Pd", "Pd", "Pd", "Bi", "Bi", "Bi", "Bi", "Bi", "Bi"], "cartesian_positions_angstrom": [[-10.37, 0.052, -14.694], [-5.155, 0.062, -14.711], [-1.543, -0.044, -14.661], [-3.279, 5.366, -12.472], [-12.244, 5.358, -12.468], [-1.557, 2.632, -12.474], [-7.767, 2.709, -12.452], [-4.663, 2.711, -12.438], [-10.87, 2.708, -12.435], [-6.278, -0.022, -12.301], [-9.238, -0.018, -12.293], [-3.115, 5.382, -10.253], [-12.412, 5.382, -10.249], [-1.552, 2.686, -10.229], [-7.764, 2.696, -10.204], [-4.661, 2.695, -10.199], [-10.867, 2.695, -10.196], [-6.222, 5.384, -10.148], [-9.306, 5.384, -10.143], [-1.552, 4.515, -9.719], [-4.656, 4.514, -9.67], [-10.872, 4.514, -9.667], [0.003, 1.765, -9.662], [-3.108, 1.765, -9.664], [-7.763, 4.504, -9.639], [-6.217, 1.776, -9.635], [-9.311, 1.778, -9.632], [-1.553, 4.484, -7.787], [-0.001, 1.794, -7.763], [-3.104, 1.793, -7.764], [-4.651, 4.482, -7.754], [-10.877, 4.482, -7.752], [-6.212, 1.801, -7.739], [-9.317, 1.801, -7.737], [-7.764, 4.476, -7.729], [-1.553, 2.698, -7.182], [-0.005, 5.376, -7.18], [-3.1, 5.376, -7.18], [-6.208, 5.376, -7.172], [-9.32, 5.376, -7.172], [-10.874, 2.695, -7.166], [-4.654, 2.695, -7.167], [-7.764, 2.693, -7.148], [-9.32, -0.0, -5.266], [-10.874, 2.69, -5.265], [-6.208, 5.38, -5.266], [-7.764, 2.688, -5.254], [-3.102, 5.38, -5.274], [-4.655, 2.69, -5.266], [-0.004, 0.001, -5.273], [-1.553, 2.692, -5.276], [-10.873, 4.484, -4.685], [-0.002, 1.793, -4.685], [-7.764, 4.485, -4.684], [-9.32, 1.792, -4.681], [-4.656, 4.484, -4.685], [-6.209, 1.792, -4.681], [-1.553, 4.484, -4.684], [-3.104, 1.793, -4.685], [-10.871, 4.483, -2.781], [0.0, 1.793, -2.781], [-7.765, 4.483, -2.781], [-9.318, 1.793, -2.781], [-4.659, 4.483, -2.781], [-6.212, 1.793, -2.781], [-1.553, 4.483, -2.781], [-3.106, 1.793, -2.781], [-9.318, 0.0, -2.193], [-10.871, 2.69, -2.193], [-6.212, 5.38, -2.193], [-7.765, 2.69, -2.193], [-3.106, 5.38, -2.193], [-4.659, 2.69, -2.193], [0.0, 0.0, -2.193], [-1.553, 2.69, -2.193], [-9.318, 0.0, -0.294], [-10.871, 2.69, -0.294], [-6.212, 5.38, -0.294], [-7.765, 2.69, -0.294], [-3.106, 5.38, -0.294], [-4.659, 2.69, -0.294], [0.0, 0.0, -0.294], [-1.553, 2.69, -0.294], [-10.871, 4.483, 0.294], [0.0, 1.793, 0.294], [-7.765, 4.483, 0.294], [-9.318, 1.793, 0.294], [-4.659, 4.483, 0.294], [-6.212, 1.793, 0.294], [-1.553, 4.483, 0.294], [-3.106, 1.793, 0.294], [-10.871, 4.483, 2.193], [0.0, 1.793, 2.193], [-7.765, 4.483, 2.193], [-9.318, 1.793, 2.193], [-4.659, 4.483, 2.193], [-6.212, 1.793, 2.193], [-1.553, 4.483, 2.193], [-3.106, 1.793, 2.193], [-9.318, 0.0, 2.781], [-10.871, 2.69, 2.781], [-6.212, 5.38, 2.781], [-7.765, 2.69, 2.781], [-3.106, 5.38, 2.781], [-4.659, 2.69, 2.781], [0.0, 0.0, 2.781], [-1.553, 2.69, 2.781], [-9.324, -0.003, 4.684], [-10.875, 2.686, 4.686], [-6.218, 5.375, 4.69], [-7.773, 2.687, 4.685], [-3.111, 5.376, 4.683], [-4.663, 2.686, 4.686], [-0.006, -0.002, 4.692], [-1.56, 2.686, 4.687], [-10.874, 4.478, 5.266], [-0.006, 1.794, 5.266], [-7.776, 4.478, 5.266], [-9.324, 1.787, 5.267], [-4.661, 4.479, 5.266], [-6.22, 1.793, 5.261], [-1.562, 4.478, 5.264], [-3.112, 1.785, 5.267], [-6.226, 1.793, 7.163], [-10.879, 4.474, 7.174], [-1.568, 4.474, 7.171], [-9.33, 1.78, 7.175], [-12.434, 1.796, 7.176], [-7.786, 4.474, 7.175], [-4.662, 4.476, 7.174], [-3.117, 1.777, 7.175], [-0.013, -0.004, 7.722], [-6.226, -0.004, 7.723], [-7.781, 2.679, 7.755], [-10.873, 2.682, 7.762], [-1.574, 2.683, 7.755], [-4.669, 2.678, 7.747], [-9.335, -0.006, 7.773], [-3.112, 5.37, 7.772], [-0.029, -0.001, 9.62], [-6.226, 5.369, 9.613], [-7.793, 2.668, 9.669], [-10.866, 2.675, 9.68], [-1.59, 2.684, 9.668], [-4.673, 2.685, 9.651], [-9.354, 5.356, 9.695], [-3.107, 5.353, 9.706], [-0.03, 1.794, 10.246], [-7.77, 4.482, 10.246], [-4.693, 4.479, 10.226], [-10.921, 4.471, 10.269], [-6.227, 1.764, 10.28], [-1.536, 4.467, 10.277], [-3.141, 1.772, 10.33], [-9.325, 1.759, 10.364], [-12.05, 0.349, 12.344], [-7.44, 3.011, 12.393], [-12.03, 3.08, 12.421], [-4.835, 1.634, 12.446], [-7.443, 0.355, 12.473], [-2.102, 1.682, 12.705], [-9.762, 1.693, 12.909], [-5.166, 4.335, 13.157], [-1.835, 4.362, 13.398], [-9.686, 4.394, 13.511], [-12.214, 1.62, 14.878], [-7.121, 1.716, 14.979], [-3.84, 1.642, 15.198], [-3.683, 4.295, 17.066], [-7.598, 4.327, 16.906], [-12.039, 4.262, 16.89], [-5.661, 1.681, 18.161], [-9.8, 1.716, 17.621], [-1.626, 1.686, 17.97], [-5.69, 4.444, 19.028], [-9.815, 4.461, 18.595], [-1.601, 4.465, 18.93], [-3.598, 2.697, 19.804], [-7.859, 2.738, 19.633], [-11.859, 2.721, 19.466], [-3.607, 0.079, 20.768], [-7.913, 0.106, 20.456], [-11.806, 0.106, 20.344], [-5.795, 2.915, 21.613], [-9.922, 2.797, 21.541], [-1.396, 2.904, 21.564]]}}, {"contact_face": "(110)", "contact_strains_percent": [4.6, -5.0], "area_angstrom2": 75.2, "formula": "Al81Bi31N81Pd19", "electron_barrier_eV": 2.24, "hole_barrier_eV": 3.37, "interface_energy_J_per_m2": 2.11, "rough_electron_barrier_at_the_opposite_face_eV": 3.4, "k_mesh": [4, 4, 1], "largest_force_eV_per_angstrom": 0.108, "relaxation_settled": true, "thickest_mixed_layer_angstrom": 0.0, "contact_atoms": 50, "contact_atoms_over_3.6_angstrom_from_the_semiconductors": 34, "structure_from_the_learned_potential": {"lattice_angstrom": [[6.212, 5.38, 0.0], [-4.659, 8.069, 0.0], [3.44, 2.683, 39.756]], "species": ["Bi", "Bi", "Pd", "Pd", "Bi", "Bi", "Bi", "Bi", "Pd", "Pd", "Pd", "Bi", "N", "N", "N", "N", "N", "N", "N", "N", "N", "Al", "Al", "Al", "Al", "Al", "Al", "Al", "Al", "Al", "N", "N", "N", "N", "N", "N", "N", "N", "N", "Al", "Al", "Al", "Al", "Al", "Al", "Al", "Al", "Al", "N", "N", "N", "N", "N", "N", "N", "N", "N", "Al", "Al", "Al", "Al", "Al", "Al", "Al", "Al", "Al", "N", "N", "N", "N", "N", "N", "N", "N", "N", "Al", "Al", "Al", "Al", "Al", "Al", "Al", "Al", "Al", "N", "N", "N", "N", "N", "N", "N", "N", "N", "Al", "Al", "Al", "Al", "Al", "Al", "Al", "Al", "Al", "N", "N", "N", "N", "N", "N", "N", "N", "N", "Al", "Al", "Al", "Al", "Al", "Al", "Al", "Al", "Al", "N", "N", "N", "N", "N", "N", "N", "N", "N", "Al", "Al", "Al", "Al", "Al", "Al", "Al", "Al", "Al", "N", "N", "N", "N", "N", "N", "N", "N", "N", "Al", "Al", "Al", "Al", "Al", "Al", "Al", "Al", "Al", "N", "N", "N", "N", "N", "N", "N", "N", "N", "Al", "Al", "Al", "Al", "Al", "Al", "Al", "Al", "Al", "Pd", "Pd", "Pd", "Pd", "Bi", "Bi", "Bi", "Bi", "Bi", "Bi", "Pd", "Pd", "Bi", "Bi", "Bi", "Bi", "Pd", "Pd", "Bi", "Bi", "Bi", "Bi", "Pd", "Pd", "Bi", "Bi", "Bi", "Bi", "Pd", "Pd", "Bi", "Bi", "Bi", "Bi", "Pd", "Pd", "Bi", "Bi"], "cartesian_positions_angstrom": [[1.317, 8.58, -15.031], [0.73, 1.742, -14.796], [-1.096, 10.172, -14.398], [-1.542, 4.288, -14.098], [0.496, 5.313, -12.547], [2.666, 10.794, -12.534], [-1.593, 8.116, -12.503], [4.335, 7.532, -12.462], [1.45, 8.109, -12.382], [0.115, 0.18, -12.398], [1.581, 2.621, -12.344], [3.978, 3.91, -12.206], [0.015, 5.365, -10.288], [-3.115, 5.381, -10.273], [4.635, 8.037, -10.265], [1.548, 8.06, -10.222], [-0.03, 10.834, -10.239], [-1.544, 8.084, -10.216], [3.148, 5.32, -10.205], [-4.656, 8.056, -10.183], [1.548, 2.694, -10.18], [-1.555, 4.466, -9.738], [1.517, 9.857, -9.709], [0.015, 7.167, -9.684], [0.012, 1.78, -9.685], [-3.114, 7.18, -9.664], [3.074, 7.129, -9.674], [-1.558, 9.892, -9.654], [1.578, 4.466, -9.651], [4.693, 4.517, -9.525], [-1.556, 4.477, -7.822], [1.544, 9.868, -7.792], [-0.005, 7.16, -7.781], [-3.098, 7.167, -7.766], [-0.005, 1.795, -7.764], [3.104, 7.166, -7.77], [-1.545, 9.861, -7.753], [1.549, 4.49, -7.75], [4.67, 4.486, -7.671], [3.105, 10.75, -7.192], [1.548, 8.069, -7.195], [4.656, 8.068, -7.187], [-0.011, 5.373, -7.18], [1.55, 2.691, -7.177], [-1.547, 8.065, -7.174], [0.004, 10.75, -7.148], [-4.639, 8.081, -7.148], [3.098, 5.384, -7.15], [0.01, 0.003, -5.257], [-1.555, 2.692, -5.282], [-3.106, 5.374, -5.286], [1.554, 2.689, -5.274], [-0.007, 5.376, -5.279], [-1.551, 8.066, -5.274], [3.101, 5.382, -5.258], [1.551, 8.069, -5.287], [0.002, 10.753, -5.258], [4.66, 4.484, -4.682], [3.103, 7.176, -4.683], [1.555, 9.857, -4.681], [0.0, 1.797, -4.68], [-1.556, 4.481, -4.682], [-3.102, 7.168, -4.681], [1.549, 4.482, -4.681], [0.001, 7.171, -4.685], [-1.555, 9.86, -4.68], [4.659, 4.483, -2.781], [3.106, 7.173, -2.781], [1.553, 9.863, -2.781], [0.0, 1.793, -2.781], [-1.553, 4.483, -2.781], [-3.106, 7.173, -2.781], [1.553, 4.483, -2.781], [0.0, 7.173, -2.781], [-1.553, 9.863, -2.781], [0.0, 0.0, -2.193], [-1.553, 2.69, -2.193], [-3.106, 5.38, -2.193], [1.553, 2.69, -2.193], [0.0, 5.38, -2.193], [-1.553, 8.069, -2.193], [3.106, 5.38, -2.193], [1.553, 8.069, -2.193], [0.0, 10.759, -2.193], [0.0, 0.0, -0.294], [-1.553, 2.69, -0.294], [-3.106, 5.38, -0.294], [1.553, 2.69, -0.294], [0.0, 5.38, -0.294], [-1.553, 8.069, -0.294], [3.106, 5.38, -0.294], [1.553, 8.069, -0.294], [0.0, 10.759, -0.294], [4.659, 4.483, 0.294], [3.106, 7.173, 0.294], [1.553, 9.863, 0.294], [0.0, 1.793, 0.294], [-1.553, 4.483, 0.294], [-3.106, 7.173, 0.294], [1.553, 4.483, 0.294], [0.0, 7.173, 0.294], [-1.553, 9.863, 0.294], [4.659, 4.483, 2.193], [3.106, 7.173, 2.193], [1.553, 9.863, 2.193], [0.0, 1.793, 2.193], [-1.553, 4.483, 2.193], [-3.106, 7.173, 2.193], [1.553, 4.483, 2.193], [0.0, 7.173, 2.193], [-1.553, 9.863, 2.193], [0.0, 0.0, 2.781], [-1.553, 2.69, 2.781], [-3.106, 5.38, 2.781], [1.553, 2.69, 2.781], [0.0, 5.38, 2.781], [-1.553, 8.069, 2.781], [3.106, 5.38, 2.781], [1.553, 8.069, 2.781], [0.0, 10.759, 2.781], [0.006, -0.002, 4.693], [-1.554, 2.689, 4.686], [-3.109, 5.384, 4.696], [1.556, 2.686, 4.686], [0.0, 5.384, 4.689], [-1.553, 8.071, 4.696], [3.106, 5.378, 4.685], [1.548, 8.073, 4.691], [-0.002, 10.756, 4.696], [4.661, 4.484, 5.255], [3.101, 7.172, 5.252], [1.553, 9.863, 5.268], [0.002, 1.794, 5.258], [-1.553, 4.483, 5.253], [-3.101, 7.176, 5.276], [1.552, 4.478, 5.255], [-0.003, 7.176, 5.269], [-1.556, 9.862, 5.275], [3.093, 7.169, 7.158], [-0.002, 1.797, 7.167], [4.664, 4.49, 7.164], [1.549, 4.469, 7.16], [-1.552, 4.481, 7.158], [1.558, 9.865, 7.197], [-0.003, 7.179, 7.193], [-3.09, 7.179, 7.214], [-1.553, 9.866, 7.204], [4.646, 8.065, 7.715], [3.095, 5.373, 7.714], [0.004, 5.371, 7.727], [-0.004, 0.013, 7.734], [-3.086, 5.373, 7.734], [1.556, 8.062, 7.743], [0.002, 10.777, 7.736], [1.54, 2.69, 7.762], [-1.538, 8.083, 7.786], [4.611, 8.063, 9.615], [3.081, 5.359, 9.617], [-0.006, 5.366, 9.628], [0.007, 0.017, 9.66], [0.022, 10.792, 9.664], [-3.07, 5.365, 9.685], [1.52, 2.667, 9.702], [1.553, 8.075, 9.696], [-1.53, 8.088, 9.776], [1.565, 9.877, 10.16], [-3.107, 7.162, 10.176], [-1.514, 4.443, 10.266], [3.098, 7.119, 10.268], [-0.073, 1.821, 10.284], [4.63, 4.528, 10.269], [0.04, 7.118, 10.29], [-1.539, 9.933, 10.293], [1.533, 4.476, 10.318], [4.717, 6.323, 12.379], [1.602, 6.101, 12.407], [2.893, 3.576, 12.448], [-0.21, 3.688, 12.51], [1.69, 12.162, 12.806], [3.197, 8.6, 13.018], [-0.134, 9.427, 13.037], [-1.165, 6.274, 13.15], [1.221, 1.725, 13.871], [3.371, 5.373, 14.614], [-2.22, 4.432, 15.387], [-1.037, 10.746, 15.368], [1.66, 11.301, 15.879], [0.538, 4.402, 15.571], [4.605, 7.391, 16.797], [-0.68, 8.452, 16.886], [2.073, 8.93, 17.311], [1.309, 2.148, 17.072], [-1.916, 5.301, 18.073], [3.486, 3.82, 17.95], [-3.931, 7.86, 18.571], [1.652, 6.455, 18.671], [-1.68, 9.47, 19.337], [3.835, 8.166, 19.432], [0.456, 3.143, 19.656], [1.126, 9.818, 19.764], [4.29, 5.838, 20.943], [-1.015, 7.269, 20.93], [1.79, 7.541, 21.368], [-3.813, 8.918, 21.282], [4.052, 9.246, 22.094], [-1.689, 10.662, 21.977], [2.018, 11.826, 22.706], [1.346, 5.337, 23.172], [-1.98, 8.229, 23.387], [3.705, 6.846, 23.481], [0.263, 1.822, 23.935], [0.802, 8.698, 23.718]]}, "structure_relaxed_in_r2scan": {"lattice_angstrom": [[6.212, 5.38, 0.0], [-4.659, 8.069, 0.0], [3.374, 2.664, 39.685]], "species": ["Bi", "Bi", "Pd", "Pd", "Bi", "Bi", "Bi", "Bi", "Pd", "Pd", "Pd", "Bi", "N", "N", "N", "N", "N", "N", "N", "N", "N", "Al", "Al", "Al", "Al", "Al", "Al", "Al", "Al", "Al", "N", "N", "N", "N", "N", "N", "N", "N", "N", "Al", "Al", "Al", "Al", "Al", "Al", "Al", "Al", "Al", "N", "N", "N", "N", "N", "N", "N", "N", "N", "Al", "Al", "Al", "Al", "Al", "Al", "Al", "Al", "Al", "N", "N", "N", "N", "N", "N", "N", "N", "N", "Al", "Al", "Al", "Al", "Al", "Al", "Al", "Al", "Al", "N", "N", "N", "N", "N", "N", "N", "N", "N", "Al", "Al", "Al", "Al", "Al", "Al", "Al", "Al", "Al", "N", "N", "N", "N", "N", "N", "N", "N", "N", "Al", "Al", "Al", "Al", "Al", "Al", "Al", "Al", "Al", "N", "N", "N", "N", "N", "N", "N", "N", "N", "Al", "Al", "Al", "Al", "Al", "Al", "Al", "Al", "Al", "N", "N", "N", "N", "N", "N", "N", "N", "N", "Al", "Al", "Al", "Al", "Al", "Al", "Al", "Al", "Al", "N", "N", "N", "N", "N", "N", "N", "N", "N", "Al", "Al", "Al", "Al", "Al", "Al", "Al", "Al", "Al", "Pd", "Pd", "Pd", "Pd", "Bi", "Bi", "Bi", "Bi", "Bi", "Bi", "Pd", "Pd", "Bi", "Bi", "Bi", "Bi", "Pd", "Pd", "Bi", "Bi", "Bi", "Bi", "Pd", "Pd", "Bi", "Bi", "Bi", "Bi", "Pd", "Pd", "Bi", "Bi", "Bi", "Bi", "Pd", "Pd", "Bi", "Bi"], "cartesian_positions_angstrom": [[1.185, 8.692, -14.969], [0.634, 1.815, -14.738], [-1.184, 10.192, -14.42], [-1.434, 4.212, -14.064], [0.513, 5.358, -12.505], [2.726, 10.732, -12.543], [-1.569, 8.118, -12.5], [4.292, 7.484, -12.431], [1.474, 8.077, -12.359], [0.11, 0.159, -12.383], [1.601, 2.64, -12.322], [4.078, 3.765, -12.246], [0.019, 5.366, -10.275], [-3.108, 5.378, -10.276], [4.632, 8.031, -10.259], [1.55, 8.068, -10.191], [-0.024, 10.829, -10.22], [-1.54, 8.084, -10.224], [3.135, 5.345, -10.154], [-4.654, 8.06, -10.172], [1.547, 2.695, -10.166], [-1.552, 4.462, -9.734], [1.528, 9.862, -9.7], [0.016, 7.17, -9.678], [0.011, 1.781, -9.681], [-3.112, 7.179, -9.673], [3.072, 7.132, -9.644], [-1.561, 9.888, -9.653], [1.586, 4.472, -9.642], [4.678, 4.533, -9.539], [-1.554, 4.477, -7.812], [1.545, 9.872, -7.781], [-0.005, 7.162, -7.77], [-3.095, 7.168, -7.765], [-0.006, 1.795, -7.757], [3.104, 7.176, -7.741], [-1.545, 9.86, -7.748], [1.545, 4.486, -7.735], [4.671, 4.486, -7.673], [3.107, 10.752, -7.191], [1.548, 8.073, -7.187], [4.659, 8.071, -7.177], [-0.01, 5.374, -7.176], [1.549, 2.689, -7.175], [-1.548, 8.065, -7.172], [0.004, 10.754, -7.15], [-4.641, 8.078, -7.155], [3.098, 5.384, -7.156], [0.01, 0.003, -5.257], [-1.553, 2.694, -5.272], [-3.105, 5.375, -5.282], [1.555, 2.689, -5.268], [-0.008, 5.379, -5.272], [-1.552, 8.067, -5.27], [3.102, 5.383, -5.255], [1.549, 8.072, -5.278], [0.002, 10.754, -5.255], [4.661, 4.485, -4.686], [3.104, 7.176, -4.686], [1.555, 9.86, -4.682], [0.002, 1.796, -4.682], [-1.555, 4.483, -4.681], [-3.102, 7.169, -4.683], [1.55, 4.483, -4.685], [0.0, 7.172, -4.685], [-1.554, 9.86, -4.682], [4.659, 4.483, -2.781], [3.106, 7.173, -2.781], [1.553, 9.863, -2.781], [0.0, 1.793, -2.781], [-1.553, 4.483, -2.781], [-3.106, 7.173, -2.781], [1.553, 4.483, -2.781], [0.0, 7.173, -2.781], [-1.553, 9.863, -2.781], [0.0, 0.0, -2.193], [-1.553, 2.69, -2.193], [-3.106, 5.38, -2.193], [1.553, 2.69, -2.193], [0.0, 5.38, -2.193], [-1.553, 8.069, -2.193], [3.106, 5.38, -2.193], [1.553, 8.069, -2.193], [0.0, 10.759, -2.193], [0.0, 0.0, -0.294], [-1.553, 2.69, -0.294], [-3.106, 5.38, -0.294], [1.553, 2.69, -0.294], [0.0, 5.38, -0.294], [-1.553, 8.069, -0.294], [3.106, 5.38, -0.294], [1.553, 8.069, -0.294], [0.0, 10.759, -0.294], [4.659, 4.483, 0.294], [3.106, 7.173, 0.294], [1.553, 9.863, 0.294], [0.0, 1.793, 0.294], [-1.553, 4.483, 0.294], [-3.106, 7.173, 0.294], [1.553, 4.483, 0.294], [0.0, 7.173, 0.294], [-1.553, 9.863, 0.294], [4.659, 4.483, 2.193], [3.106, 7.173, 2.193], [1.553, 9.863, 2.193], [0.0, 1.793, 2.193], [-1.553, 4.483, 2.193], [-3.106, 7.173, 2.193], [1.553, 4.483, 2.193], [0.0, 7.173, 2.193], [-1.553, 9.863, 2.193], [0.0, 0.0, 2.781], [-1.553, 2.69, 2.781], [-3.106, 5.38, 2.781], [1.553, 2.69, 2.781], [0.0, 5.38, 2.781], [-1.553, 8.069, 2.781], [3.106, 5.38, 2.781], [1.553, 8.069, 2.781], [0.0, 10.759, 2.781], [0.009, -0.004, 4.69], [-1.551, 2.685, 4.683], [-3.104, 5.381, 4.693], [1.56, 2.684, 4.683], [0.005, 5.381, 4.686], [-1.549, 8.068, 4.693], [3.109, 5.376, 4.683], [1.551, 8.07, 4.688], [0.002, 10.754, 4.693], [4.664, 4.482, 5.26], [3.103, 7.169, 5.257], [1.557, 9.86, 5.271], [0.006, 1.792, 5.261], [-1.546, 4.48, 5.256], [-3.096, 7.174, 5.278], [1.556, 4.475, 5.261], [0.001, 7.172, 5.276], [-1.552, 9.859, 5.279], [3.097, 7.164, 7.157], [0.007, 1.793, 7.161], [4.669, 4.486, 7.162], [1.559, 4.464, 7.158], [-1.539, 4.473, 7.154], [1.563, 9.859, 7.19], [0.003, 7.17, 7.192], [-3.085, 7.172, 7.204], [-1.545, 9.86, 7.199], [4.654, 8.056, 7.724], [3.101, 5.368, 7.734], [0.016, 5.361, 7.748], [0.004, 0.009, 7.743], [-3.076, 5.364, 7.739], [1.559, 8.059, 7.762], [0.009, 10.773, 7.751], [1.549, 2.686, 7.778], [-1.531, 8.075, 7.799], [4.62, 8.047, 9.609], [3.092, 5.357, 9.622], [0.017, 5.348, 9.636], [0.021, 0.012, 9.648], [0.03, 10.789, 9.663], [-3.049, 5.349, 9.664], [1.536, 2.664, 9.696], [1.556, 8.076, 9.694], [-1.52, 8.077, 9.763], [1.58, 9.88, 10.18], [-3.099, 7.147, 10.175], [-1.495, 4.425, 10.269], [3.102, 7.118, 10.281], [-0.056, 1.814, 10.296], [4.644, 4.529, 10.283], [0.053, 7.103, 10.318], [-1.528, 9.924, 10.305], [1.562, 4.469, 10.374], [4.816, 6.273, 12.389], [1.619, 6.142, 12.474], [2.842, 3.602, 12.515], [-0.237, 3.63, 12.518], [1.686, 11.969, 12.733], [3.234, 8.53, 13.036], [-0.314, 9.402, 13.05], [-1.143, 6.27, 13.062], [1.185, 1.615, 13.873], [3.462, 5.442, 14.659], [-2.193, 4.494, 15.358], [-1.078, 10.802, 15.378], [1.647, 11.352, 15.837], [0.594, 4.322, 15.42], [4.629, 7.503, 16.851], [-0.711, 8.532, 16.94], [2.061, 8.945, 17.21], [1.28, 2.093, 17.09], [-1.814, 5.397, 18.005], [3.46, 3.885, 17.955], [-3.946, 7.767, 18.6], [1.58, 6.421, 18.61], [-1.727, 9.532, 19.36], [3.754, 8.31, 19.418], [0.432, 3.139, 19.627], [1.117, 9.777, 19.699], [4.307, 5.966, 20.848], [-1.121, 7.383, 21.052], [1.699, 7.489, 21.272], [-3.75, 8.935, 21.298], [4.009, 9.379, 22.109], [-1.599, 10.794, 21.953], [1.827, 11.804, 22.636], [1.275, 5.292, 23.089], [-1.952, 8.439, 23.516], [3.602, 6.906, 23.369], [0.141, 1.794, 23.826], [0.85, 8.657, 23.695]]}}, {"contact_face": "(201)", "contact_strains_percent": [-2.8, -5.9], "area_angstrom2": 75.2, "formula": "Al81Bi30N81Pd18", "electron_barrier_eV": 2.4, "hole_barrier_eV": 3.21, "interface_energy_J_per_m2": 2.01, "rough_electron_barrier_at_the_opposite_face_eV": 3.87, "k_mesh": [4, 4, 1], "largest_force_eV_per_angstrom": 0.108, "relaxation_settled": true, "thickest_mixed_layer_angstrom": 0.0, "contact_atoms": 48, "contact_atoms_over_3.6_angstrom_from_the_semiconductors": 32, "structure_from_the_learned_potential": {"lattice_angstrom": [[-1.553, 8.069, 0.0], [-9.318, 0.0, 0.0], [0.992, 3.293, 38.966]], "species": ["Bi", "Bi", "Pd", "Pd", "Pd", "Bi", "Bi", "Bi", "Bi", "Pd", "Pd", "Bi", "N", "N", "N", "N", "N", "N", "N", "N", "N", "Al", "Al", "Al", "Al", "Al", "Al", "Al", "Al", "Al", "N", "N", "N", "N", "N", "N", "N", "N", "N", "Al", "Al", "Al", "Al", "Al", "Al", "Al", "Al", "Al", "N", "N", "N", "N", "N", "N", "N", "N", "N", "Al", "Al", "Al", "Al", "Al", "Al", "Al", "Al", "Al", "N", "N", "N", "N", "N", "N", "N", "N", "N", "Al", "Al", "Al", "Al", "Al", "Al", "Al", "Al", "Al", "N", "N", "N", "N", "N", "N", "N", "N", "N", "Al", "Al", "Al", "Al", "Al", "Al", "Al", "Al", "Al", "N", "N", "N", "N", "N", "N", "N", "N", "N", "Al", "Al", "Al", "Al", "Al", "Al", "Al", "Al", "Al", "N", "N", "N", "N", "N", "N", "N", "N", "N", "Al", "Al", "Al", "Al", "Al", "Al", "Al", "Al", "Al", "N", "N", "N", "N", "N", "N", "N", "N", "N", "Al", "Al", "Al", "Al", "Al", "Al", "Al", "Al", "Al", "N", "N", "N", "N", "N", "N", "N", "N", "N", "Al", "Al", "Al", "Al", "Al", "Al", "Al", "Al", "Al", "Pd", "Pd", "Pd", "Bi", "Bi", "Bi", "Bi", "Bi", "Pd", "Pd", "Bi", "Bi", "Bi", "Bi", "Pd", "Pd", "Bi", "Bi", "Bi", "Bi", "Pd", "Pd", "Bi", "Bi", "Bi", "Bi", "Pd", "Pd", "Bi", "Bi", "Bi", "Bi", "Pd", "Pd", "Bi", "Bi"], "cartesian_positions_angstrom": [[-7.9, 2.433, -15.071], [-8.85, 6.342, -15.011], [-0.941, 3.981, -14.431], [-5.384, 0.251, -14.174], [-4.682, 7.894, -12.494], [-2.846, 5.614, -12.563], [-4.753, 2.533, -12.559], [-6.394, 5.486, -12.518], [-1.398, 2.086, -12.489], [-7.919, 2.848, -12.372], [-9.29, 5.457, -12.347], [-7.576, 0.125, -12.126], [-4.656, 8.057, -10.267], [-3.084, 5.372, -10.27], [-6.22, 5.391, -10.26], [-1.552, 2.65, -10.242], [-4.669, 2.673, -10.243], [-9.239, 0.002, -10.196], [-6.295, 0.01, -10.199], [-7.77, 2.699, -10.188], [-9.314, 5.384, -10.169], [-6.223, 7.207, -9.725], [-3.08, 7.199, -9.726], [-1.532, 4.46, -9.694], [-4.65, 4.49, -9.708], [-3.111, 1.757, -9.681], [-7.78, 4.477, -9.664], [-9.293, 1.781, -9.63], [-6.237, 1.806, -9.638], [-9.338, 7.122, -9.511], [-6.221, 7.178, -7.8], [-3.1, 7.172, -7.795], [-4.658, 4.488, -7.805], [-1.556, 4.469, -7.778], [-3.112, 1.793, -7.778], [-7.758, 4.484, -7.753], [-6.207, 1.794, -7.747], [-9.32, 1.795, -7.734], [-9.318, 7.16, -7.661], [-4.66, 8.063, -7.2], [-3.103, 5.382, -7.196], [-6.21, 5.388, -7.188], [-4.656, 2.698, -7.179], [-1.561, 2.685, -7.171], [-7.762, 2.693, -7.163], [-0.014, 0.001, -7.155], [-6.201, 0.002, -7.153], [-9.32, 5.353, -7.149], [-7.757, 8.07, -5.26], [-7.763, 2.687, -5.264], [-9.32, 5.366, -5.256], [-4.66, 8.068, -5.288], [-4.657, 2.695, -5.278], [-6.208, 5.382, -5.282], [-0.007, -0.001, -5.26], [-1.558, 2.689, -5.271], [-3.107, 5.38, -5.286], [-9.319, 7.169, -4.685], [-9.32, 1.793, -4.68], [-1.559, 4.48, -4.679], [-6.208, 7.172, -4.68], [-6.208, 1.794, -4.68], [-7.761, 4.481, -4.679], [-3.11, 7.172, -4.683], [-3.108, 1.79, -4.685], [-4.657, 4.485, -4.684], [-9.318, 7.173, -2.781], [-9.318, 1.793, -2.781], [-1.553, 4.483, -2.781], [-6.212, 7.173, -2.781], [-6.212, 1.793, -2.781], [-7.765, 4.483, -2.781], [-3.106, 7.173, -2.781], [-3.106, 1.793, -2.781], [-4.659, 4.483, -2.781], [-7.765, 8.069, -2.193], [-7.765, 2.69, -2.193], [-9.318, 5.38, -2.193], [-4.659, 8.069, -2.193], [-4.659, 2.69, -2.193], [-6.212, 5.38, -2.193], [0.0, 0.0, -2.193], [-1.553, 2.69, -2.193], [-3.106, 5.38, -2.193], [-7.765, 8.069, -0.294], [-7.765, 2.69, -0.294], [-9.318, 5.38, -0.294], [-4.659, 8.069, -0.294], [-4.659, 2.69, -0.294], [-6.212, 5.38, -0.294], [0.0, 0.0, -0.294], [-1.553, 2.69, -0.294], [-3.106, 5.38, -0.294], [-9.318, 7.173, 0.294], [-9.318, 1.793, 0.294], [-1.553, 4.483, 0.294], [-6.212, 7.173, 0.294], [-6.212, 1.793, 0.294], [-7.765, 4.483, 0.294], [-3.106, 7.173, 0.294], [-3.106, 1.793, 0.294], [-4.659, 4.483, 0.294], [-9.318, 7.173, 2.193], [-9.318, 1.793, 2.193], [-1.553, 4.483, 2.193], [-6.212, 7.173, 2.193], [-6.212, 1.793, 2.193], [-7.765, 4.483, 2.193], [-3.106, 7.173, 2.193], [-3.106, 1.793, 2.193], [-4.659, 4.483, 2.193], [-7.765, 8.069, 2.781], [-7.765, 2.69, 2.781], [-9.318, 5.38, 2.781], [-4.659, 8.069, 2.781], [-4.659, 2.69, 2.781], [-6.212, 5.38, 2.781], [0.0, 0.0, 2.781], [-1.553, 2.69, 2.781], [-3.106, 5.38, 2.781], [-7.762, 8.072, 4.7], [-7.757, 2.687, 4.695], [-9.313, 5.382, 4.695], [-4.665, 8.068, 4.693], [-4.665, 2.694, 4.696], [-6.209, 5.378, 4.691], [0.002, -0.001, 4.689], [-1.556, 2.688, 4.686], [-3.111, 5.379, 4.687], [-9.316, 7.178, 5.263], [-9.316, 1.795, 5.249], [-1.557, 4.485, 5.245], [-6.214, 7.164, 5.266], [-6.206, 1.793, 5.279], [-7.757, 4.481, 5.26], [-3.107, 7.172, 5.251], [-3.115, 1.795, 5.253], [-4.661, 4.484, 5.274], [-1.555, 4.488, 7.147], [-9.317, 1.8, 7.156], [-3.107, 7.176, 7.16], [-3.121, 1.799, 7.162], [-7.754, 4.476, 7.177], [-9.315, 7.184, 7.193], [-6.216, 7.153, 7.19], [-4.657, 4.488, 7.208], [-6.2, 1.788, 7.229], [-1.561, 2.694, 7.696], [-9.317, 5.372, 7.696], [-4.663, 8.073, 7.709], [-0.016, 0.015, 7.719], [-7.776, 2.688, 7.739], [-3.091, 5.39, 7.738], [-7.75, 8.052, 7.752], [-6.217, 5.367, 7.781], [-4.643, 2.703, 7.774], [-1.579, 2.698, 9.586], [-9.314, 5.384, 9.601], [-3.12, 0.018, 9.604], [-0.026, 0.026, 9.646], [-7.779, 2.672, 9.676], [-3.051, 5.398, 9.66], [-6.241, 5.344, 9.74], [-7.748, 8.029, 9.745], [-4.65, 2.712, 9.754], [-9.362, 7.158, 10.122], [-6.213, 1.778, 10.157], [-1.506, 4.451, 10.236], [-3.066, 1.784, 10.27], [-9.387, 1.823, 10.278], [-7.842, 4.459, 10.289], [-3.151, 7.204, 10.254], [-6.136, 7.148, 10.307], [-4.605, 4.544, 10.312], [-4.42, 6.174, 12.352], [-9.548, 3.827, 12.43], [-1.282, 1.143, 12.472], [-1.369, 6.679, 12.762], [-7.577, 1.649, 12.933], [-4.026, 0.57, 13.009], [-3.078, 3.684, 13.066], [-7.269, 5.465, 13.339], [-8.937, 7.408, 14.845], [-8.099, 3.342, 15.015], [-0.285, 1.03, 15.457], [-0.979, 4.939, 15.468], [-6.173, 7.999, 16.257], [-5.357, 3.828, 16.162], [-7.56, 5.589, 16.569], [-6.867, 1.486, 16.662], [-3.335, 6.482, 17.695], [-2.521, 2.405, 17.728], [-9.475, 7.268, 17.829], [-8.634, 3.29, 17.908], [-3.556, 0.138, 19.04], [-4.323, 4.177, 18.903], [-6.532, 5.817, 19.206], [-5.757, 1.816, 19.245], [-0.73, 0.746, 20.262], [-1.492, 4.742, 20.314], [-3.685, 6.403, 20.632], [-2.933, 2.384, 20.644], [-8.664, 7.409, 21.578], [-7.866, 3.308, 21.655], [-3.921, 0.11, 22.023], [-4.645, 4.115, 21.957], [-9.002, 1.075, 22.864], [-9.58, 5.085, 22.876], [-2.547, 6.687, 23.264], [-1.803, 2.879, 23.634]]}, "structure_relaxed_in_r2scan": {"lattice_angstrom": [[-1.553, 8.069, 0.0], [-9.318, 0.0, 0.0], [1.356, 2.925, 39.007]], "species": ["Bi", "Bi", "Pd", "Pd", "Pd", "Bi", "Bi", "Bi", "Bi", "Pd", "Pd", "Bi", "N", "N", "N", "N", "N", "N", "N", "N", "N", "Al", "Al", "Al", "Al", "Al", "Al", "Al", "Al", "Al", "N", "N", "N", "N", "N", "N", "N", "N", "N", "Al", "Al", "Al", "Al", "Al", "Al", "Al", "Al", "Al", "N", "N", "N", "N", "N", "N", "N", "N", "N", "Al", "Al", "Al", "Al", "Al", "Al", "Al", "Al", "Al", "N", "N", "N", "N", "N", "N", "N", "N", "N", "Al", "Al", "Al", "Al", "Al", "Al", "Al", "Al", "Al", "N", "N", "N", "N", "N", "N", "N", "N", "N", "Al", "Al", "Al", "Al", "Al", "Al", "Al", "Al", "Al", "N", "N", "N", "N", "N", "N", "N", "N", "N", "Al", "Al", "Al", "Al", "Al", "Al", "Al", "Al", "Al", "N", "N", "N", "N", "N", "N", "N", "N", "N", "Al", "Al", "Al", "Al", "Al", "Al", "Al", "Al", "Al", "N", "N", "N", "N", "N", "N", "N", "N", "N", "Al", "Al", "Al", "Al", "Al", "Al", "Al", "Al", "Al", "N", "N", "N", "N", "N", "N", "N", "N", "N", "Al", "Al", "Al", "Al", "Al", "Al", "Al", "Al", "Al", "Pd", "Pd", "Pd", "Bi", "Bi", "Bi", "Bi", "Bi", "Pd", "Pd", "Bi", "Bi", "Bi", "Bi", "Pd", "Pd", "Bi", "Bi", "Bi", "Bi", "Pd", "Pd", "Bi", "Bi", "Bi", "Bi", "Pd", "Pd", "Bi", "Bi", "Bi", "Bi", "Pd", "Pd", "Bi", "Bi"], "cartesian_positions_angstrom": [[-8.362, 2.95, -14.968], [-9.116, 6.341, -14.99], [-1.568, 4.16, -14.244], [-5.28, -0.192, -14.088], [-4.551, 8.04, -12.453], [-2.77, 5.872, -12.479], [-4.768, 2.357, -12.586], [-6.357, 5.416, -12.553], [-1.279, 2.142, -12.446], [-7.814, 2.854, -12.324], [-9.254, 5.434, -12.349], [-7.364, 0.167, -12.212], [-4.657, 8.06, -10.212], [-3.077, 5.382, -10.263], [-6.212, 5.395, -10.272], [-1.538, 2.659, -10.228], [-4.661, 2.658, -10.272], [-9.277, -0.0, -10.116], [-6.285, 0.007, -10.184], [-7.755, 2.7, -10.137], [-9.307, 5.38, -10.162], [-6.218, 7.2, -9.72], [-3.089, 7.208, -9.667], [-1.524, 4.465, -9.694], [-4.648, 4.481, -9.735], [-3.103, 1.762, -9.681], [-7.77, 4.483, -9.668], [-9.284, 1.771, -9.613], [-6.224, 1.804, -9.63], [-9.355, 7.132, -9.545], [-6.222, 7.172, -7.785], [-3.112, 7.162, -7.745], [-4.657, 4.48, -7.81], [-1.556, 4.471, -7.767], [-3.106, 1.796, -7.765], [-7.75, 4.487, -7.744], [-6.199, 1.79, -7.731], [-9.318, 1.802, -7.707], [-9.312, 7.156, -7.668], [-4.666, 8.064, -7.196], [-3.105, 5.373, -7.19], [-6.204, 5.384, -7.191], [-4.651, 2.695, -7.178], [-1.558, 2.688, -7.167], [-7.756, 2.695, -7.168], [-0.008, -0.003, -7.168], [-6.203, -0.006, -7.156], [-9.314, 5.357, -7.159], [-7.757, 8.068, -5.254], [-7.759, 2.689, -5.259], [-9.318, 5.366, -5.254], [-4.663, 8.07, -5.278], [-4.655, 2.695, -5.271], [-6.204, 5.38, -5.276], [-0.005, -0.002, -5.257], [-1.557, 2.689, -5.261], [-3.107, 5.375, -5.276], [-9.319, 7.169, -4.693], [-9.317, 1.792, -4.69], [-1.556, 4.479, -4.684], [-6.207, 7.171, -4.686], [-6.208, 1.793, -4.687], [-7.759, 4.481, -4.687], [-3.109, 7.171, -4.693], [-3.107, 1.791, -4.689], [-4.656, 4.484, -4.686], [-9.318, 7.173, -2.781], [-9.318, 1.793, -2.781], [-1.553, 4.483, -2.781], [-6.212, 7.173, -2.781], [-6.212, 1.793, -2.781], [-7.765, 4.483, -2.781], [-3.106, 7.173, -2.781], [-3.106, 1.793, -2.781], [-4.659, 4.483, -2.781], [-7.765, 8.069, -2.193], [-7.765, 2.69, -2.193], [-9.318, 5.38, -2.193], [-4.659, 8.069, -2.193], [-4.659, 2.69, -2.193], [-6.212, 5.38, -2.193], [0.0, 0.0, -2.193], [-1.553, 2.69, -2.193], [-3.106, 5.38, -2.193], [-7.765, 8.069, -0.294], [-7.765, 2.69, -0.294], [-9.318, 5.38, -0.294], [-4.659, 8.069, -0.294], [-4.659, 2.69, -0.294], [-6.212, 5.38, -0.294], [0.0, 0.0, -0.294], [-1.553, 2.69, -0.294], [-3.106, 5.38, -0.294], [-9.318, 7.173, 0.294], [-9.318, 1.793, 0.294], [-1.553, 4.483, 0.294], [-6.212, 7.173, 0.294], [-6.212, 1.793, 0.294], [-7.765, 4.483, 0.294], [-3.106, 7.173, 0.294], [-3.106, 1.793, 0.294], [-4.659, 4.483, 0.294], [-9.318, 7.173, 2.193], [-9.318, 1.793, 2.193], [-1.553, 4.483, 2.193], [-6.212, 7.173, 2.193], [-6.212, 1.793, 2.193], [-7.765, 4.483, 2.193], [-3.106, 7.173, 2.193], [-3.106, 1.793, 2.193], [-4.659, 4.483, 2.193], [-7.765, 8.069, 2.781], [-7.765, 2.69, 2.781], [-9.318, 5.38, 2.781], [-4.659, 8.069, 2.781], [-4.659, 2.69, 2.781], [-6.212, 5.38, 2.781], [0.0, 0.0, 2.781], [-1.553, 2.69, 2.781], [-3.106, 5.38, 2.781], [-7.767, 8.078, 4.691], [-7.762, 2.694, 4.688], [-9.316, 5.388, 4.686], [-4.668, 8.075, 4.686], [-4.669, 2.7, 4.688], [-6.212, 5.385, 4.686], [-0.002, 0.005, 4.68], [-1.56, 2.695, 4.679], [-3.114, 5.384, 4.681], [-9.321, 7.184, 5.269], [-9.32, 1.802, 5.256], [-1.558, 4.492, 5.254], [-6.219, 7.173, 5.275], [-6.212, 1.798, 5.287], [-7.761, 4.488, 5.268], [-3.111, 7.179, 5.258], [-3.119, 1.803, 5.261], [-4.664, 4.49, 5.283], [-1.559, 4.5, 7.145], [-9.326, 1.813, 7.15], [-3.114, 7.188, 7.152], [-3.131, 1.811, 7.158], [-7.761, 4.491, 7.169], [-9.327, 7.194, 7.178], [-6.226, 7.169, 7.184], [-4.662, 4.498, 7.2], [-6.211, 1.799, 7.213], [-1.571, 2.705, 7.717], [-9.323, 5.386, 7.723], [-4.668, 8.085, 7.726], [-0.023, 0.03, 7.741], [-7.783, 2.702, 7.759], [-3.096, 5.403, 7.759], [-7.768, 8.065, 7.778], [-6.221, 5.381, 7.799], [-4.658, 2.712, 7.799], [-1.595, 2.714, 9.591], [-9.319, 5.4, 9.612], [-3.121, 0.028, 9.601], [-0.033, 0.054, 9.642], [-7.788, 2.699, 9.666], [-3.055, 5.419, 9.66], [-6.233, 5.374, 9.729], [-7.779, 8.046, 9.728], [-4.67, 2.723, 9.749], [-9.391, 7.173, 10.172], [-6.234, 1.794, 10.21], [-1.515, 4.466, 10.27], [-3.084, 1.791, 10.294], [-9.392, 1.851, 10.308], [-7.831, 4.484, 10.311], [-3.149, 7.226, 10.284], [-6.159, 7.187, 10.314], [-4.606, 4.557, 10.337], [-4.372, 6.106, 12.414], [-9.555, 3.782, 12.46], [-1.375, 1.161, 12.444], [-1.343, 6.625, 12.801], [-7.546, 1.644, 12.882], [-4.098, 0.454, 12.93], [-3.02, 3.667, 13.052], [-7.204, 5.357, 13.238], [-8.738, 7.41, 14.722], [-7.978, 3.311, 14.979], [-0.133, 0.969, 15.462], [-0.851, 4.927, 15.564], [-6.222, 7.945, 16.3], [-5.426, 3.806, 16.242], [-7.642, 5.544, 16.687], [-6.956, 1.394, 16.77], [-3.269, 6.464, 17.506], [-2.48, 2.328, 17.41], [-9.509, 7.217, 18.083], [-8.666, 3.216, 18.05], [-3.414, 0.117, 18.952], [-4.101, 4.139, 18.764], [-6.35, 5.726, 19.206], [-5.607, 1.806, 19.233], [-0.88, 0.747, 20.317], [-1.532, 4.61, 20.341], [-3.741, 6.237, 20.6], [-3.15, 2.363, 20.709], [-8.581, 7.34, 21.25], [-7.716, 3.278, 21.582], [-3.854, 0.007, 22.067], [-4.625, 3.99, 22.44], [-8.747, 0.933, 22.78], [-9.458, 5.116, 22.764], [-2.5, 6.649, 23.193], [-1.326, 2.786, 23.768]]}}], "notes_on_the_results": {"notes": ["the search could add or remove atoms at the chemical potentials given, as if from a reservoir, and the interface energy includes what that gained; had the two crystals been their only source, with pure elements left over, the same cells would give 2.08 J/m², or less if those elements reacted in turn"]}, "run_times": ["structure search with the learned potential PET-MAD, 4 runs (186 to 212 atoms): 552 to 724 s each on 16 vCPUs (Intel Xeon).", "r²SCAN relaxation in our DFT code, 4 runs (186 to 212 atoms): 525 to 598 s each on 16 vCPUs (AMD EPYC).", "r²SCAN single point in our DFT code (199 atoms): 601 s on 16 vCPUs (AMD EPYC).", "r²SCAN single point in our DFT code, 3 runs (186 to 212 atoms): 243 to 334 s each on 16 vCPUs (AMD EPYC, Intel Xeon)."]}